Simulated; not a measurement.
{"material": "amorphous Hf₀.₇Al₀.₃O₁.₈₅ on monolayer MoS₂", "family": "amorphous insulators on monolayer channels", "design": {"channel": "MoS2", "host": "Hf", "guest": "Al", "share": 0.3, "nitrogen": 0}, "what": "one periodic stack of amorphous Hf₀.₇Al₀.₃O₁.₈₅ and monolayer MoS₂, with two interfaces", "formula": "Al12Hf28Mo12H8O78S24", "method": "A stack is periodic, with one perfect trigonal prismatic sheet of 12 formula units between the two faces of a film of the insulator. The film was melted and quenched alone by the learned potential PET-MAD, with every mass set to 25 u, and four hydrogens on each face, which extra anions balance (two H₂O in an oxide). Restraints kept it within 21 Å, the anions apart, and each hydrogen on an anion near its face. That potential, with D3's dispersion, laid the sheet on the film and set the stack's height. Then r²SCAN+rVV10 relaxed its atoms for up to about eight steps at Γ, and r²SCAN at one other k-point lined up the sheet and the film's middle by the potentials at their atoms. The insulator's edges are medians over 6 cells of the glass alone, which PET-MAD quenched and r²SCAN relaxed. They are from PBE0 with 1/ε∞ of exact exchange, in one snapshot of PET-MAD's zero-point and 300 K vibrations. The sheet is cut from the 2H crystal, as r²SCAN+rVV10 relaxes that. Its edges are the free sheet's in HSE06, each moved as spin–orbit coupling moves r²SCAN's. The code is our DFT code, but for the crystal, the spin–orbit shifts and the glass's ε∞, which are VASP's.", "check_against_measurements": {"summary": "This method failed its check, against 20 barriers for holes by photoemission on MoS₂ and WS₂ of one or more layers. A change of insulator was 1.31 eV off (root mean square), where 0.5 was allowed and predicting no change gives 1.28. The values were 1.0 eV off, and the worst, one each of TiO₂ and ZnO, 2.5 eV. Three changes of channel on silica were 0.95 eV off, against 0.57. Six conduction edges by internal photoemission were from 0.4 eV too low to 1.4 eV too high. These figures are from before hydrogen was tethered to the anions in the melt. The channel's gap, which the barrier for electrons subtracts, is unchecked, as are the density, the permittivity and the bonds.", "properties": {}}, "caveats": ["The barriers rest on the dipoles of the film's faces, which the potential and the assumed amount of hydrogen set, and the standard errors leave that out. The potential feels no long-range field, and nothing keeps a film unpolarised. So a stack's barriers are for the film's middle, between faces whose own can differ by 2 eV. An insulator that is grown on a sheet may meet it quite differently, and its screening of the sheet's gap isn't included.", "A stack has a gap if r²SCAN gives it over 0.3 eV at its one k-point. The others are averaged in, and the mean is unsound if they are the majority.", "By our own rule, a cell is partly crystallised if its cations' strongest Bragg peak is over half a perfect crystal's. Glassy ones have 0.15 to 0.4 of it, and some lie between.", "The hybrid's gaps of these glasses can miss those of real films by about 2 eV either way. Silica's is 9.9 eV against a measured 8.9 (Afanas'ev and Stesmans, 2000).", "The quick quench leaves defects in some films, such as molecules of water, or silicon with under four anions."], "against_photoemission": "This very pair wasn't compared. In the check's Hf₀.₆₄Al₀.₃₆O₁.₈₂ on multilayer MoS₂, the barrier for holes is 0.34 eV below one group's measured value. This design may miss by another amount.", "this_stack": {"electron_barrier_ev": 2.235, "hole_barrier_ev": 2.055, "r2scan_gap_at_one_k_point_ev": 2.119}, "mean_of_all_stacks": {"electron_barrier_ev": 2.3, "hole_barrier_ev": 1.988, "percent_with_a_gap": 100.0}, "partly_crystallised": false, "strongest_bragg_peak_of_the_cations": 0.23, "closest_pair_across_without_hydrogen": {"atoms": "S–O", "angstrom": 3.0}, "hydrogens_on_no_anion": 0, "oxygens_with_two_or_more_hydrogens": 0, "quench_ps": 15.0, "structure_from_learned_potential": {"lattice_angstrom": [[11.0, 0.0, 0.0], [-5.5, 9.526, 0.0], [0.0, 0.0, 23.214]], "sites_fractional": [["Mo", 0.1529, 0.6622, 0.0654], ["S", 0.8193, 0.3289, 0.9971], ["S", 0.8176, 0.3274, 0.1302], ["Mo", 0.3186, 0.9958, 0.065], ["S", 0.9859, 0.663, 0.9992], ["S", 0.9852, 0.6617, 0.1319], ["Mo", 0.1522, 0.161, 0.0649], ["S", 0.8205, 0.8289, 0.9977], ["S", 0.8187, 0.8289, 0.1317], ["Mo", 0.3199, 0.4951, 0.0642], ["S", 0.9864, 0.1614, 0.9975], ["S", 0.9855, 0.162, 0.1315], ["Mo", 0.4864, 0.8288, 0.0644], ["S", 0.153, 0.4962, 0.9976], ["S", 0.1529, 0.4946, 0.1316], ["Mo", 0.4862, 0.3285, 0.0642], ["S", 0.1523, 0.9954, 0.998], ["S", 0.1529, 0.996, 0.1323], ["Mo", 0.6531, 0.6619, 0.0643], ["S", 0.3185, 0.3273, 0.9976], ["S", 0.3198, 0.3284, 0.1312], ["Mo", 0.8196, 0.995, 0.0644], ["S", 0.4865, 0.6619, 0.997], ["S", 0.4868, 0.6626, 0.1311], ["Mo", 0.6521, 0.161, 0.0636], ["S", 0.3184, 0.8299, 0.9989], ["S", 0.3201, 0.8293, 0.132], ["Mo", 0.8178, 0.4949, 0.0645], ["S", 0.4849, 0.1613, 0.9971], ["S", 0.4872, 0.1622, 0.1305], ["Mo", 0.9863, 0.8299, 0.0654], ["S", 0.6519, 0.4951, 0.9972], ["S", 0.6522, 0.4957, 0.1315], ["Mo", 0.9858, 0.328, 0.0642], ["S", 0.653, 0.9946, 0.9972], ["S", 0.6531, 0.9958, 0.1311], ["Hf", 0.9317, 0.2345, 0.6283], ["Hf", 0.5815, 0.535, 0.8328], ["Hf", 0.3245, 0.0537, 0.5814], ["O", 0.2023, 0.6765, 0.5428], ["Hf", 0.6341, 0.3093, 0.5248], ["O", 0.7106, 0.5601, 0.7629], ["O", 0.4513, 0.4571, 0.753], ["Hf", 0.709, 0.5597, 0.379], ["Al", 0.7959, 0.7248, 0.7207], ["O", 0.1511, 0.0845, 0.5517], ["O", 0.1201, 0.6848, 0.7653], ["O", 0.6829, 0.2568, 0.3631], ["O", 0.1932, 0.9642, 0.8544], ["O", 0.1099, 0.323, 0.5888], ["O", 0.549, 0.8523, 0.4678], ["O", 0.2081, 0.9644, 0.7392], ["O", 0.4197, 0.2626, 0.5202], ["Al", 0.4547, 0.9541, 0.4626], ["Hf", 0.36, 0.6459, 0.489], ["O", 0.6329, 0.4533, 0.4589], ["Hf", 0.2769, 0.3062, 0.573], ["O", 0.137, 0.8877, 0.6138], ["O", 0.4646, 0.5843, 0.4316], ["O", 0.9452, 0.7942, 0.7745], ["O", 0.6463, 0.6749, 0.3333], ["Hf", 0.6324, 0.2089, 0.7739], ["O", 0.6062, 0.0453, 0.7099], ["O", 0.5101, 0.4134, 0.3581], ["O", 0.9633, 0.308, 0.39], ["O", 0.8721, 0.5592, 0.349], ["O", 0.7235, 0.1098, 0.5965], ["Hf", 0.7919, 0.6589, 0.5114], ["O", 0.3688, 0.5024, 0.2526], ["Al", 0.1634, 0.7961, 0.4842], ["Al", 0.1827, 0.0233, 0.3871], ["O", 0.325, 0.95, 0.5109], ["Hf", 0.6417, 0.8111, 0.3958], ["O", 0.4756, 0.0089, 0.8094], ["O", 0.3829, 0.7615, 0.7603], ["O", 0.7377, 0.4946, 0.5635], ["O", 0.1899, 0.2626, 0.4775], ["Hf", 0.024, 0.0335, 0.4785], ["O", 0.397, 0.9341, 0.625], ["O", 0.7319, 0.852, 0.7396], ["Al", 0.1215, 0.3327, 0.423], ["O", 0.243, 0.9518, 0.3357], ["O", 0.7727, 0.734, 0.4311], ["O", 0.7689, 0.588, 0.8692], ["O", 0.1639, 0.679, 0.658], ["O", 0.9317, 0.8534, 0.5359], ["Hf", 0.4033, 0.3576, 0.4394], ["O", 0.1715, 0.4191, 0.7791], ["Al", 0.5731, 0.0735, 0.6392], ["O", 0.3782, 0.5068, 0.5404], ["Al", 0.8141, 0.9488, 0.6739], ["Hf", 0.2747, 0.8459, 0.8217], ["Hf", 0.3182, 0.8159, 0.3452], ["Hf", 0.0784, 0.0006, 0.8031], ["O", 0.9082, 0.1274, 0.7043], ["O", 0.5359, 0.1923, 0.5991], ["Hf", 0.6921, 0.9293, 0.5492], ["O", 0.9067, 0.035, 0.6039], ["O", 0.898, 0.6142, 0.6899], ["O", 0.9955, 0.3914, 0.6991], ["O", 0.4495, 0.9681, 0.2819], ["O", 0.6605, 0.7215, 0.542], ["Hf", 0.9738, 0.4609, 0.3328], ["O", 0.268, 0.1634, 0.6426], ["O", 0.4782, 0.9962, 0.3901], ["Al", 0.298, 0.139, 0.714], ["O", 0.3536, 0.6267, 0.6548], ["O", 0.7437, 0.1088, 0.8015], ["O", 0.3463, 0.762, 0.8783], ["Hf", 0.8977, 0.5868, 0.8117], ["Hf", 0.5222, 0.6369, 0.6116], ["O", 0.2845, 0.7716, 0.4366], ["Hf", 0.0048, 0.4905, 0.5222], ["O", 0.9139, 0.4085, 0.5999], ["O", 0.223, 0.1932, 0.7671], ["Al", 0.3122, 0.7458, 0.6086], ["O", 0.573, 0.3173, 0.8318], ["O", 0.4587, 0.7423, 0.3468], ["O", 0.8438, 0.0424, 0.4879], ["O", 0.5722, 0.727, 0.8332], ["O", 0.3553, 0.1721, 0.401], ["Hf", 0.082, 0.7901, 0.6921], ["O", 0.2635, 0.3847, 0.3769], ["O", 0.9299, 0.8704, 0.6708], ["Hf", 0.2225, 0.5899, 0.7241], ["Hf", 0.947, 0.2466, 0.7777], ["O", 0.6557, 0.8559, 0.6331], ["O", 0.8516, 0.3805, 0.7984], ["Al", 0.8844, 0.4553, 0.6705], ["O", 0.1642, 0.6189, 0.3285], ["O", 0.0644, 0.6795, 0.8674], ["O", 0.1483, 0.4795, 0.4687], ["O", 0.1133, 0.9105, 0.4478], ["O", 0.828, 0.3455, 0.4837], ["O", 0.474, 0.2157, 0.7243], ["O", 0.9977, 0.1237, 0.823], ["O", 0.6036, 0.1171, 0.4855], ["O", 0.0618, 0.0827, 0.3958], ["O", 0.9829, 0.6488, 0.4916], ["O", 0.4716, 0.2353, 0.264], ["Al", 0.2956, 0.3656, 0.7955], ["O", 0.7398, 0.0072, 0.3764], ["Hf", 0.4235, 0.5402, 0.3313], ["O", 0.6666, 0.6309, 0.6653], ["Hf", 0.4776, 0.1495, 0.3366], ["O", 0.3873, 0.4152, 0.8605], ["Hf", 0.5907, 0.9049, 0.7743], ["Al", 0.0133, 0.9485, 0.5998], ["O", 0.4454, 0.4223, 0.6294], ["O", 0.9322, 0.3831, 0.2569], ["O", 0.7135, 0.3416, 0.6957], ["O", 0.4592, 0.7717, 0.5624], ["Hf", 0.754, 0.1712, 0.4187], ["Hf", 0.5719, 0.4259, 0.6946], ["H", 0.8528, 0.3383, 0.2316], ["H", 0.3478, 0.4391, 0.2208], ["H", 0.5339, 0.966, 0.2726], ["H", 0.4532, 0.1926, 0.2265], ["H", 0.2773, 0.6807, 0.8989], ["H", 0.0446, 0.6996, 0.9057], ["H", 0.4936, 0.7128, 0.8577], ["H", 0.4841, 0.2551, 0.8499]]}, "structure_after_r2scan": {"lattice_angstrom": [[11.0, 0.0, 0.0], [-5.5, 9.526, 0.0], [0.0, 0.0, 23.214]], "sites_fractional": [["Mo", 0.1019, 0.6832, 0.0588], ["S", 0.7687, 0.3499, 0.9903], ["S", 0.7678, 0.3491, 0.125], ["Mo", 0.2674, 0.0162, 0.0582], ["S", 0.9355, 0.684, 0.9918], ["S", 0.9342, 0.6824, 0.1258], ["Mo", 0.1008, 0.1826, 0.0583], ["S", 0.7684, 0.8494, 0.991], ["S", 0.7681, 0.8502, 0.1258], ["Mo", 0.2685, 0.5164, 0.0587], ["S", 0.9347, 0.1829, 0.9906], ["S", 0.9341, 0.1828, 0.1254], ["Mo", 0.435, 0.8498, 0.0584], ["S", 0.1026, 0.5169, 0.9911], ["S", 0.1015, 0.516, 0.1258], ["Mo", 0.4347, 0.3499, 0.0577], ["S", 0.1006, 0.0162, 0.9908], ["S", 0.1015, 0.0165, 0.1258], ["Mo", 0.602, 0.6828, 0.0587], ["S", 0.267, 0.3495, 0.991], ["S", 0.2681, 0.3488, 0.1253], ["Mo", 0.7678, 0.0163, 0.058], ["S", 0.436, 0.6825, 0.9919], ["S", 0.4355, 0.6837, 0.126], ["Mo", 0.6016, 0.1827, 0.0575], ["S", 0.268, 0.8502, 0.9916], ["S", 0.2685, 0.8503, 0.1259], ["Mo", 0.7679, 0.516, 0.0579], ["S", 0.4341, 0.1827, 0.9903], ["S", 0.4351, 0.183, 0.1244], ["Mo", 0.9349, 0.8501, 0.0587], ["S", 0.6012, 0.5166, 0.9905], ["S", 0.6014, 0.5155, 0.1255], ["Mo", 0.9351, 0.3497, 0.058], ["S", 0.6009, 0.0153, 0.9903], ["S", 0.6016, 0.0169, 0.1253], ["Hf", 0.9474, 0.2304, 0.6305], ["Hf", 0.5954, 0.527, 0.8361], ["Hf", 0.3395, 0.0482, 0.5824], ["O", 0.2182, 0.6701, 0.5458], ["Hf", 0.6506, 0.3039, 0.5263], ["O", 0.7259, 0.5573, 0.7656], ["O", 0.4673, 0.4513, 0.7562], ["Hf", 0.7222, 0.5509, 0.3803], ["Al", 0.811, 0.7215, 0.7234], ["O", 0.1668, 0.0802, 0.553], ["O", 0.1355, 0.6808, 0.767], ["O", 0.6988, 0.244, 0.3665], ["O", 0.2091, 0.9643, 0.8562], ["O", 0.1251, 0.317, 0.5906], ["O", 0.564, 0.843, 0.4691], ["O", 0.2238, 0.959, 0.7412], ["O", 0.4344, 0.2573, 0.5219], ["Al", 0.4704, 0.9453, 0.4647], ["Hf", 0.3763, 0.6392, 0.4915], ["O", 0.648, 0.4439, 0.4598], ["Hf", 0.2943, 0.3018, 0.5756], ["O", 0.1503, 0.8811, 0.6142], ["O", 0.4772, 0.5736, 0.4338], ["O", 0.961, 0.7914, 0.7763], ["O", 0.6598, 0.6661, 0.3344], ["Hf", 0.6473, 0.2036, 0.7763], ["O", 0.6212, 0.0406, 0.7121], ["O", 0.5239, 0.4061, 0.3592], ["O", 0.9791, 0.2996, 0.392], ["O", 0.8841, 0.5481, 0.3502], ["O", 0.7384, 0.1046, 0.599], ["Hf", 0.8055, 0.6534, 0.513], ["O", 0.3833, 0.4967, 0.2529], ["Al", 0.1796, 0.789, 0.4869], ["Al", 0.1968, 0.011, 0.3883], ["O", 0.3423, 0.9423, 0.5132], ["Hf", 0.6545, 0.8011, 0.3968], ["O", 0.4917, 0.0051, 0.8119], ["O", 0.3987, 0.7592, 0.7618], ["O", 0.7503, 0.4887, 0.5652], ["O", 0.2047, 0.2559, 0.4774], ["Hf", 0.0402, 0.0289, 0.4791], ["O", 0.4109, 0.9299, 0.628], ["O", 0.7484, 0.849, 0.7416], ["Al", 0.1395, 0.3326, 0.4246], ["O", 0.2538, 0.9365, 0.3372], ["O", 0.7854, 0.7247, 0.4327], ["O", 0.7839, 0.579, 0.8715], ["O", 0.1791, 0.6749, 0.66], ["O", 0.9442, 0.8496, 0.5369], ["Hf", 0.4169, 0.3466, 0.4394], ["O", 0.1878, 0.4154, 0.7806], ["Al", 0.5879, 0.0692, 0.6416], ["O", 0.3927, 0.5025, 0.5441], ["Al", 0.8302, 0.9455, 0.6758], ["Hf", 0.2886, 0.8448, 0.8224], ["Hf", 0.3273, 0.8014, 0.3475], ["Hf", 0.0929, 0.998, 0.8053], ["O", 0.9245, 0.1233, 0.7064], ["O", 0.5511, 0.1868, 0.6003], ["Hf", 0.7075, 0.9247, 0.551], ["O", 0.9223, 0.0308, 0.6057], ["O", 0.9137, 0.6089, 0.6937], ["O", 0.0112, 0.387, 0.7012], ["O", 0.463, 0.9527, 0.2846], ["O", 0.6746, 0.7158, 0.5439], ["Hf", 0.9808, 0.446, 0.3335], ["O", 0.2831, 0.1573, 0.6444], ["O", 0.488, 0.9832, 0.3923], ["Al", 0.3134, 0.1335, 0.7158], ["O", 0.3703, 0.6242, 0.6572], ["O", 0.7596, 0.1045, 0.8033], ["O", 0.3579, 0.7582, 0.879], ["Hf", 0.912, 0.5821, 0.8127], ["Hf", 0.5382, 0.633, 0.6142], ["O", 0.2978, 0.7608, 0.4391], ["Hf", 0.0214, 0.4855, 0.5248], ["O", 0.929, 0.404, 0.6023], ["O", 0.237, 0.1885, 0.7678], ["Al", 0.3285, 0.7421, 0.6111], ["O", 0.586, 0.3119, 0.8342], ["O", 0.4709, 0.732, 0.3489], ["O", 0.86, 0.0428, 0.489], ["O", 0.5872, 0.7222, 0.8358], ["O", 0.3699, 0.1619, 0.4008], ["Hf", 0.0969, 0.7863, 0.6932], ["O", 0.2774, 0.377, 0.3773], ["O", 0.9452, 0.8654, 0.6721], ["Hf", 0.2383, 0.5871, 0.7262], ["Hf", 0.9627, 0.2436, 0.7798], ["O", 0.6719, 0.8519, 0.6351], ["O", 0.8661, 0.3759, 0.7999], ["Al", 0.9, 0.4506, 0.673], ["O", 0.1727, 0.602, 0.3319], ["O", 0.0789, 0.6807, 0.8688], ["O", 0.1639, 0.474, 0.4712], ["O", 0.1321, 0.9048, 0.4511], ["O", 0.8448, 0.3393, 0.4864], ["O", 0.4891, 0.2107, 0.7265], ["O", 0.0148, 0.1224, 0.8256], ["O", 0.6202, 0.1072, 0.488], ["O", 0.0741, 0.0673, 0.3962], ["O", 0.9981, 0.6436, 0.4949], ["O", 0.4991, 0.224, 0.2652], ["Al", 0.3097, 0.36, 0.7975], ["O", 0.7531, 0.9969, 0.3781], ["Hf", 0.4373, 0.5318, 0.3319], ["O", 0.6825, 0.6267, 0.6679], ["Hf", 0.4955, 0.1359, 0.3383], ["O", 0.4, 0.4088, 0.8629], ["Hf", 0.6061, 0.9004, 0.7772], ["Al", 0.0285, 0.9442, 0.6007], ["O", 0.4608, 0.4177, 0.6325], ["O", 0.9377, 0.3696, 0.2572], ["O", 0.7292, 0.3372, 0.6977], ["O", 0.4758, 0.7699, 0.5645], ["Hf", 0.7738, 0.1609, 0.4229], ["Hf", 0.5885, 0.4221, 0.6971], ["H", 0.8694, 0.3484, 0.2274], ["H", 0.3309, 0.4364, 0.2216], ["H", 0.5474, 0.9497, 0.2763], ["H", 0.4789, 0.1935, 0.2258], ["H", 0.286, 0.6775, 0.8991], ["H", 0.0574, 0.7082, 0.9052], ["H", 0.5062, 0.707, 0.859], ["H", 0.4963, 0.2492, 0.852]]}, "definitions": "The barrier for holes is the channel's valence edge less the insulator's, and that for electrons is the insulator's conduction edge less the channel's. By our own rule, the glass's valence edge passes over one filled level for every 20 anions, which in oxides usually puts it 0.2 to 0.7 eV under the highest, and with nitrogen can put it further. Its conduction edge passes over up to as many empty levels that are spread over fewer than ten atoms.", "run_times": ["r²SCAN and HSE06 on the channel in our DFT code, 2 runs (3 to 12 atoms): 8 to 30 s each on 16 vCPUs (AMD EPYC, Intel Xeon).", "melt, quench and vibrations of the glass with PET-MAD, 6 runs (114 atoms): 2,317 to 2,909 s each on 4 vCPUs (AMD EPYC).", "r²SCAN relaxation of the glass in our DFT code, 6 runs (114 atoms): 196 to 564 s each on 16 vCPUs (AMD EPYC, Intel Xeon).", "levels of the glass in our DFT code, once with HSE06 and twice with dielectric-dependent PBE0, 6 runs (114 atoms): 466 to 752 s each on 16 vCPUs (AMD EPYC).", "melt and quench of the film with PET-MAD, 16 runs (126 atoms): 945 to 2,497 s each on 4 vCPUs (AMD EPYC, Intel Xeon).", "relaxation of the sheet on the film with PET-MAD and D3, 16 runs (162 atoms): 515 to 1,182 s each on 4 vCPUs (AMD EPYC).", "r²SCAN+rVV10 relaxation of the stack in our DFT code, 16 runs (162 atoms): 81 to 171 s each on 16 vCPUs (AMD EPYC, Intel Xeon)."]}